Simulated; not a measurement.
{"formula": "MnN2Br2", "space_group": "C2/m", "property": "electric field gradients and quadrupole couplings", "method": {"name": "r²SCAN+rVV10", "program": "dft", "known_error": "In our tests on 74 crystals, none a known magnet or with a U, 83 quadrupole couplings lay typically 10% from the measured ones, but small ones can be far off, and in four salts with nearly degenerate d orbitals Fe's Mössbauer splittings were mostly 1.6 to 3 times too large."}, "notes": ["The gradients are for atoms at rest. Vzz is the tensor's principal value of largest size. A coupling is the size of eQVzz/h, for the isotope's tabulated quadrupole moment Q (Stone, IAEA, INDC(NDS)-0833, 2021).", "The gradients are those of the magnetic state, whose order, uneven filling of the orbitals or slight distortion can give a site a gradient or an asymmetry that the structure's symmetry forbids. Where it makes a site's atoms differ, the largest is given. An NQR line leaves out the hyperfine field of that order, which would split it.", "The remaining notes are on the crystal's structure and ground state.", "Without a U, the gap in r²SCAN+rVV10 of a compound with moments on an open d shell can be several times too narrow.", "r²SCAN+rVV10 can choose the wrong magnetic order, or give one to a crystal that really has none."], "caution": "The crystal's structure or ground state is in some doubt; see the notes after the results.", "values": {"sites": {"Mn": {"Vzz_1e21_V_per_m2": 0.25, "asymmetry": 0.22, "isotope": "55Mn", "quadrupole_coupling_size_MHz": 1.97, "highest_NQR_line_MHz": 0.587}, "N": {"Vzz_1e21_V_per_m2": -11.5, "asymmetry": 0.01, "isotope": "14N", "quadrupole_coupling_size_MHz": 5.67, "highest_NQR_line_MHz": 4.26}, "Br": {"Vzz_1e21_V_per_m2": -2.84, "asymmetry": 0.11, "Vzz_axis": "at 57° to its shortest bond (to Mn)", "isotope": "79Br", "quadrupole_coupling_size_MHz": 21.2, "highest_NQR_line_MHz": 10.6}}}, "structure": {"cell": {"a": 6.638, "b": 3.826, "c": 9.622, "beta": 97.59}, "sites": [["Mn", "2a", 0, 0, 0], ["N", "4i", 0.0554, 0, 0.4627], ["Br", "4i", 0.3631, 0, 0.1588]], "relaxed_in": "r²SCAN+rVV10", "starting_structure": "a calculated one from the Alexandria database"}, "ground_state": {"method": "r²SCAN+rVV10", "program": "dft", "energy_above_hull_meV_per_atom": 7, "magnetic_order": "antiferromagnetic"}, "notes_on_the_results": {"notes": ["Among the atoms of Br, Vzz lies along 2 different directions.", "By Löwdin's projections, Br's p orbital along the axis of Vzz holds 1.87 electrons, and the two across it 1.85 each on average. These counts move charge from anions to cations, so they compare only between sites with like neighbours, and to about 0.03 electron. In our tests an imbalance of under 0.2 electron followed the gradient poorly.", "The remaining notes are on the crystal's structure and ground state.", "In rougher runs, whose k-points may differ, another magnetic order lies only 0.7 meV per Mn above the one that is given, and has a gap in r²SCAN+rVV10 that is about 0.3 eV narrower.", "In its magnetic order, a distortion shifts atoms by up to 0.01 Å, which is averaged out in the structure that is given."]}, "run_times": {"this_property": ["r²SCAN+rVV10 single point with electric field gradients (20 atoms, 96 k-points, spin-polarised): 69 s on 16 vCPUs (Intel Xeon).", "r²SCAN+rVV10 single point (20 atoms, 96 k-points, spin-polarised): 42 s on 16 vCPUs (Intel Xeon).", "Together these used 30 vCPU-minutes."]}}